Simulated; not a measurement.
{"formula": "Y8Au3Te4Se", "space_group": "R-3m", "property": "electric field gradients and quadrupole couplings", "method": {"name": "r²SCAN+rVV10", "program": "dft", "known_error": "These runs use's own PAW data, which differ from the ground state's."}, "notes": ["The gradients are for atoms at rest. Vzz is the tensor's principal value of largest size. A coupling is the size of eQVzz/h, for the isotope's tabulated quadrupole moment Q (Stone, IAEA, INDC(NDS)-0833, 2021). A site's number counts its element's sites in the structure's order.", "Spin–orbit coupling is left out, which can move the gradients at and beside Au and Te. In our tests it moved some heavy elements' by next to nothing, and Bi's in Bi₂Se₃ by over half."], "caution": "Some of these results are doubtful; see the notes after them.", "structure": {"cell": {"a": 8.358, "c": 21.624}, "sites": [["Y", "6c", 0, 0, 0.2415], ["Y", "18h", 0.1649, 0.8351, 0.0908], ["Au", "9d", 0.5, 0, 0.5], ["Te", "3a", 0, 0, 0], ["Te", "9e", 0.5, 0, 0], ["Se", "3b", 0, 0, 0.5]], "relaxed_in": "r²SCAN+rVV10", "starting_structure": "a calculated one from the Alexandria database"}, "values": {"sites": {"Y1": {"Vzz_1e21_V_per_m2": -0.64, "asymmetry": 0.0}, "Y2": {"Vzz_1e21_V_per_m2": 2.45, "asymmetry": 0.37}, "Au": {"Vzz_1e21_V_per_m2": 18.9, "asymmetry": 0.65, "Vzz_axis": "at 26° to its shortest bond (to Y)", "isotope": "197Au", "quadrupole_coupling_size_MHz": 250, "highest_NQR_line_MHz": 133}, "Te1": {"Vzz_1e21_V_per_m2": 0.9, "asymmetry": 0.0}, "Te2": {"Vzz_1e21_V_per_m2": 5.1, "asymmetry": 0.22}, "Se": {"Vzz_1e21_V_per_m2": 3.34, "asymmetry": 0.0}}}, "ground_state": {"method": "r²SCAN+rVV10", "program": "dft", "energy_above_hull_meV_per_atom": 55, "magnetic_order": "none"}, "notes_on_the_results": {"notes": ["By Löwdin's projections in the DFT code, Au's d orbitals hold 9.55 electrons, and dxy + dx²−y² − (dxz + dyz)/2 − dz² is 0.00, with z along the axis of Vzz. These counts move charge from anions to cations, so they compare only between sites with like neighbours, and to about 0.03 electron. A positive imbalance makes Vzz more positive, but uneven p orbitals, which aren't counted, often outweigh it.", "The gradient at Au is less sure than the known error says. Those of linear gold(I) were 11 to 38% too small, and those of square-planar gold(III) up to 1.9 mm/s off, most of all where the measured one is near zero.", "At Y1, Y2, Te1, Te2 and Se, a coarser mesh of k-points may change the gradient by up to a quarter, or by 0.04 × 10²¹ V/m² where it is small."]}, "run_times": {"this_property": ["r²SCAN+rVV10 single point with electric field gradients (16 atoms, 448 k-points): 1.9 min on 4 vCPUs (Intel Xeon).", "r²SCAN+rVV10 single point with electric field gradients on a coarser k-mesh as a check (16 atoms, 6×6×6 k-mesh): 44 s on 4 vCPUs (Intel Xeon).", "r²SCAN+rVV10 single point (16 atoms, 8×8×8 k-mesh): 34 s on 16 vCPUs (AMD EPYC).", "Together these used 19 vCPU-minutes."]}}